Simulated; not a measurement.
{"formula": "Mg5Rh4Au", "space_group": "P4/mmm", "property": "surface energy and work function", "of": {"face": "(1 0 0)", "terminations": ["5 Mg, with Rh4Au at 1.57 Å beneath it as cut", "Rh4Au, with 5 Mg at 1.57 Å beneath it as cut"]}, "method": {"name": "r²SCAN on a slab", "program": "dft", "known_error": "In our r²SCAN tests, work functions were 0.2 eV too low on average and up to 0.7 (37 faces of 16 crystals), and five elements' mean surface energies within 21% of measurement; compounds' are untested."}, "notes": ["The surface stress is rough: in our test on one face of a metal, it went from 0.8 to 1.9 N/m with the mesh and the thickness.", "The slab's two sides differ, so its energy and stress are their means, and any pair of numbers is in the order of the terminations.", "The slab is bare and stoichiometric. A learned potential (PET-OMat) chose its cut and starting positions, from which r²SCAN relaxed it, with its middle held. A reconstruction may have been missed, and no other thickness was tried.", "The values leave out spin–orbit coupling."], "structure": {"cell": {"a": 3.143, "c": 15.406}, "sites": [["Mg", "1a", 0, 0, 0], ["Mg", "2g", 0, 0, 0.1961], ["Mg", "2g", 0, 0, 0.3891], ["Rh", "2h", 0.5, 0.5, 0.0984], ["Rh", "2h", 0.5, 0.5, 0.2963], ["Au", "1d", 0.5, 0.5, 0.5]], "relaxed_in": "r²SCAN", "starting_structure": "a calculated one from the Alexandria database", "slab": {"atoms": 40, "thickness_A": 12.6, "surface_cell": {"a": 3.14, "b": 15.41, "gamma": 90.0}}}, "values": {"mean_surface_energy_J_per_m2": 1.78, "work_function_eV": [3.01, 4.41], "mean_tensile_surface_stress_averaged_over_directions_N_per_m": 0.8, "outer_atoms_move_out_from_slab_middle_A": [{"Mg": {"least": -0.14, "greatest": -0.01}}, {"Rh": -0.18, "Au": 0.05}]}, "ground_state": {"method": "r²SCAN", "program": "dft", "energy_above_hull_meV_per_atom": 15, "magnetic_order": "none"}, "notes_on_the_results": {"notes": ["The cut breaks 33.0 Mg–Rh (2.64 to 2.71 Å), 10.3 Mg–Mg (3.14 Å), 8.3 Mg–Au (2.80 Å), 6.2 Rh–Rh (3.14 Å) and 2.1 Au–Au (3.14 Å) bonds per nm², for the two new faces together."]}, "run_times": {"this_property": ["The learned potential PET-OMat, first guess at the structure, which DFT may not use (10 atoms): 7 s on 4 vCPUs (AMD EPYC).", "The learned potential PET-OMat, screening and relaxations of candidate slabs, 3 runs (at most 112 atoms): from 31 s (1 face) to 3.9 min (15 faces) on 16 vCPUs, summing to 5.8 min.", "r²SCAN relaxation in a fixed cell, 5 runs (cell with vacuum): from 9 s (10 atoms, 144 k-points, 4 steps) to 4.7 min (80 atoms, 18 k-points, 5 steps) on 16 vCPUs (Intel Xeon), summing to 9.2 min.", "r²SCAN single point (10 atoms, 324 k-points, cell with vacuum): 65 s on 4 vCPUs (Intel Xeon).", "r²SCAN single point, 9 runs: from 22 s (10 atoms, 1,620 k-points) to 3.5 min (80 atoms, 36 k-points, cell with vacuum) on 16 vCPUs, summing to 11 min.", "Together these used 6.9 vCPU-hours.", "These runs were for 5 cuts of its faces together."]}}